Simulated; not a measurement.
{"formula": "RhPd4Pt5", "space_group": "P4/mmm", "property": "plasma frequency and Fermi velocity", "method": {"name": "r²SCAN", "program": "The DFT code and BoltzTraP2 26.3.1", "known_error": "In our tests on 28 metals, its plasma frequencies missed the measured ones by 13% in the median and were mostly too high, most of all in the magnets Fe and FeSn, at 1.7 and 2.6 times the measured."}, "notes": ["BoltzTraP2 interpolated the bands from 2340 irreducible k-points. The sums over the Fermi surface are at 300 K, without spin–orbit coupling. The plasma frequency is Drude's, unscreened. All electrons are taken to have one mean free path λ, which isn't calculated. Correlations that make electrons heavier are left out.", "These are the figures of the magnetic order that is given, and can change much with that order.", "The remaining notes are on the crystal's structure and ground state.", "The magnetic orders were compared without spin–orbit coupling, which is strong on Rh, and can change which is lowest.", "r²SCAN can give a metal moments that are too large, or that the real one lacks, and can choose the wrong order."], "values": {"plasma_frequency_eV": 6.31, "rms_fermi_velocity_1e5_m_per_s": 3.95, "resistivity_times_mean_free_path_1e-16_ohm_m2": 5.91, "lowest_plasma_frequency_eV": 5.39, "highest_plasma_frequency_eV": 6.73, "resistivity_times_mean_free_path_along_best_axis_1e-16_ohm_m2": 5.14, "resistivity_times_mean_free_path_along_worst_axis_1e-16_ohm_m2": 8.43, "spin_polarisation_of_current_percent": 9}, "structure": {"cell": {"a": 2.759, "c": 19.704}, "sites": [["Rh", "1a", 0, 0, 0], ["Pd", "2g", 0, 0, 0.1986], ["Pd", "2g", 0, 0, 0.3998], ["Pt", "1d", 0.5, 0.5, 0.5], ["Pt", "2h", 0.5, 0.5, 0.097], ["Pt", "2h", 0.5, 0.5, 0.2996]], "relaxed_in": "r²SCAN", "starting_structure": "a calculated one from the Alexandria database"}, "ground_state": {"method": "r²SCAN", "program": "dft", "energy_above_hull_meV_per_atom": 2, "magnetic_order": "ferromagnetic"}, "notes_on_the_results": {"notes": ["The plasma frequency is 6.73 eV in the ab plane and 5.39 along c, with a root mean square of 6.31.", "The resistivity times λ is 5.14 × 10⁻¹⁶ Ω m² in the ab plane and 8.43 along c, with a harmonic mean of 5.91.", "The mean plasma frequency is 4.66 eV for the majority spin and 4.25 eV for the minority spin, which add in squares. In these sums the two spins have 0.65 and 0.82 states per eV and atom, with root-mean-square velocities of 4.39 and 3.56 × 10⁵ m/s. With one relaxation time, the current's spin polarisation is 9%, in favour of the majority spin."]}, "run_times": {"this_property": ["r²SCAN single point with band energies, 17 runs (10 atoms, 676 k-points, spin-polarised): from 22 s (bands at 334 k-points) to 47 s (bands at 320 k-points) on 16 vCPUs (AMD EPYC), summing to 9.1 min.", "BoltzTraP2, band interpolation and Boltzmann transport, 5 runs (10 atoms): from 59 s (48 bands, 77 irreducible k-points) to 3.2 min (49 bands, 2,340 irreducible k-points) on 4 vCPUs (AMD EPYC), summing to 8.8 min.", "Together these used 3.0 vCPU-hours."]}}